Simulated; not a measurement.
{"material": "amorphous SiO₂/largely crystalline HfO₂ with an oxide layer of 50% Ce and 50% Ti", "family": "dipole layers between amorphous silica and largely crystalline hafnia", "design": {"dopant": "Ti", "codopant": "Ce", "share": 50}, "added_cations_1e14_per_cm2": {"Ce": 3.63, "Ti": 3.63}, "method": "Learned potentials made this structure. NEP89 quenched the two films, and PET-MAD relaxed them, and then, with every mass set to 25 u, melted the middle of the stack at 5000 K, held it at 3200 K for 4.5 ps, cooled it to 1400 K in 9 ps and then to 100 K, and relaxed it. r²SCAN at 500 eV (PAW, Γ point, dipole correction) then relaxed it for up to 12 steps, towards 0.12 eV/Å. Atoms tagged 0 stayed where the potentials put them, and those tagged 2 moved as one body. The undoped stacks' and crystalline oxides' values were calculated beforehand in the DFT code, with the same PAW files. A threshold shift is the vacuum step of a blank, which is the same stack with a layer of HfO₂, less this stack's.", "check_against_measurements": "This method missed its check: for six elements, differences between mean shifts were 0.32 V off, where 0.25 was allowed and predicting no change gives 0.44. That supports a large change's direction, and not its size. The other quantities are unchecked. No measured shift was compared for Ce. Measured with Ti alone, in other stacks: about +0.25 V for 1 nm of its oxide (Maeng et al., Applied Physics Letters 96, 082905, 2010).", "limits": "There is no silicon channel, gate metal or fixed charge, and the layer was put at the interface by hand. The potentials have no explicit long-range electrostatics. PET-MAD's energies favour large dipoles more than r²SCAN's do, so it probably exaggerates differences between layers. The slab's free faces can set its gap. The melt's height is fixed by an assumed volume for each oxide, which the added thickness mostly repeats.", "note": "This is one small glass. Its step scatters from glass to glass by 0.6 to 1.2 V, depending on the layer, so only the mean of many is a prediction. A state's shares are as the DFT code divides it among the atoms, and another division would give other shares.", "zero_of_the_shifts": "The blank only adds HfO₂ to HfO₂, which should shift nothing, yet its vacuum step lies 0.26 ± 0.05 V from that of the stack with no layer, for an unknown cause. So the zero of these shifts is unsure by about that much, and those from the blank were mostly more negative than the measured ones.", "threshold_shift_of_all_cells_V": {"mean": -0.348, "standard_error": 0.055, "cells": 124, "mean_from_the_stack_with_no_layer": -0.085}, "r2SCAN": {"vacuum_step_hafnia_less_silica_eV": -1.485, "slab_gap_eV": 1.064, "highest_filled_state_shares": {"O": 0.95, "Si": 0.04, "Hf": 0.0, "Ti": 0.01, "Ce": 0.0}, "lowest_empty_state_shares": {"O": 0.04, "Si": 0.0, "Hf": 0.0, "Ti": 0.0, "Ce": 0.96}, "threshold_shift_V": -0.104, "largest_force_left_eV_per_angstrom": 0.416, "dopants": {"Ce": {"effective_coordination_number": 4.37, "oxygen_bond_angstrom": 2.183, "share_of_its_oxygens_on_Si": 0.4, "share_of_its_oxygens_on_Hf": 0.55}, "Ti": {"effective_coordination_number": 4.56, "oxygen_bond_angstrom": 1.897, "share_of_its_oxygens_on_Si": 0.4, "share_of_its_oxygens_on_Hf": 0.5}}, "Si_O_Si_bridges": 38, "oxygens_on_one_Si": 19, "O_O_bonds": 0}, "structure_from_the_learned_potentials": {"cell_angstrom": [10.5, 10.5, 29.0], "elements": "O Si O O Si O O O O O O O Si Si O O Si Si O O Si O O O O O O Si Si O Si Si O Si Si Si O Si O O O Si Si O O O O O Si Si O O Si Si O O O O O O Si O O O O Si O O O O Si O O O O Hf O O Hf O O O O O O O Hf O O O O O O Hf O O O O Hf O O O Hf Hf O O Hf Hf O O O O O O O O Hf O Hf O Hf Hf O Hf O Hf O Hf O Hf Hf O Hf O O Hf O Hf Hf O O Hf O Hf O Ti O O O Ti O O O Ce O O O O Ce O Ce Ti O Ti O O Ce O", "tags": "111010100010011100000100100111111011000101011111000100100001010010110010122222112211112221212122112212111122211111121222122221212111212122211211111111111111111111111111", "positions_angstrom": [[3.898, 4.553, 13.82], [2.188, 1.81, 11.416], [1.55, 8.546, 12.917], [10.174, 3.996, 5.105], [10.306, 9.864, 15.667], [6.128, 1.006, 5.583], [7.155, 10.399, 11.728], [4.032, 7.667, 8.206], [0.287, 7.834, 7.421], [8.171, 8.088, 7.77], [0.975, 3.748, 15.892], [9.475, 1.37, 5.496], [5.433, 10.312, 6.477], [3.351, 5.805, 8.805], [2.794, 0.793, 10.308], [9.474, 8.846, 9.809], [9.619, 8.668, 8.17], [2.504, 10.096, 6.738], [2.319, 4.42, 5.483], [2.261, 8.677, 5.936], [0.765, 8.012, 5.876], [7.352, 7.151, 9.948], [1.303, 0.606, 6.366], [10.314, 9.224, 5.265], [8.432, 8.067, 12.335], [5.412, 8.695, 6.159], [7.575, 3.194, 5.407], [4.664, 3.528, 14.75], [5.618, 0.23, 11.182], [2.986, 3.195, 11.624], [8.686, 7.704, 10.778], [2.36, 7.509, 11.891], [10.467, 4.361, 9.678], [4.936, 7.294, 6.902], [6.964, 3.928, 12.973], [0.667, 5.749, 10.271], [6.409, 2.52, 7.709], [6.594, 1.3, 8.77], [6.242, 6.45, 7.349], [4.138, 5.432, 10.12], [8.523, 5.543, 8.329], [0.97, 10.088, 13.101], [10.264, 0.127, 6.15], [8.134, 1.275, 9.262], [1.516, 6.063, 11.642], [1.808, 6.154, 9.155], [6.202, 3.194, 14.297], [4.784, 7.726, 16.535], [9.132, 2.937, 5.813], [0.816, 5.0, 5.737], [6.099, 10.469, 7.96], [3.717, 6.844, 12.408], [6.217, 2.586, 6.084], [9.75, 4.507, 8.202], [4.599, 4.007, 16.304], [9.269, 3.171, 7.417], [0.504, 5.069, 7.335], [4.152, 6.164, 6.025], [0.719, 6.55, 5.173], [4.735, 9.625, 10.35], [3.755, 4.588, 6.256], [6.3, 9.169, 14.267], [2.544, 9.824, 8.331], [3.454, 4.271, 7.82], [9.829, 6.561, 10.613], [7.463, 6.754, 8.342], [7.974, 2.9, 12.242], [9.225, 9.024, 14.783], [3.888, 0.28, 6.336], [4.923, 3.544, 5.757], [3.158, 9.77, 9.848], [9.679, 10.195, 7.613], [3.851, 0.632, 20.238], [2.668, 2.344, 21.875], [10.442, 2.336, 22.07], [4.072, 7.586, 22.365], [2.7, 0.587, 23.826], [7.952, 0.588, 23.827], [7.778, 5.787, 19.828], [0.908, 8.932, 19.309], [10.436, 5.832, 22.074], [7.946, 4.087, 23.841], [1.253, 3.932, 20.166], [6.659, 1.964, 17.685], [9.681, 0.694, 16.37], [2.532, 4.07, 18.08], [9.319, 4.083, 22.366], [2.696, 4.084, 23.836], [0.261, 0.581, 23.885], [10.232, 6.527, 16.234], [2.659, 5.83, 21.878], [0.464, 9.141, 16.94], [7.909, 5.83, 21.88], [4.753, 7.761, 18.612], [7.918, 2.346, 21.88], [10.442, 9.331, 22.066], [5.07, 0.03, 16.235], [3.424, 7.662, 20.206], [1.409, 2.335, 23.458], [7.948, 7.584, 23.831], [1.071, 10.281, 14.73], [5.507, 7.59, 23.895], [8.102, 1.996, 16.231], [10.148, 7.647, 18.158], [1.319, 0.678, 20.061], [8.912, 4.07, 20.248], [4.072, 4.087, 22.365], [6.66, 2.338, 23.462], [5.188, 9.335, 22.073], [2.428, 8.507, 10.586], [5.752, 4.413, 12.004], [3.706, 2.158, 14.932], [9.03, 7.585, 20.198], [3.928, 3.918, 20.223], [3.983, 2.13, 18.15], [0.257, 7.584, 23.89], [4.864, 3.999, 18.301], [5.512, 0.587, 23.888], [9.324, 7.582, 22.362], [5.505, 4.087, 23.894], [2.498, 2.787, 16.554], [4.077, 0.589, 22.361], [2.696, 7.583, 23.833], [6.656, 5.836, 23.465], [5.193, 2.339, 22.072], [10.423, 0.339, 18.53], [5.185, 5.838, 22.079], [7.636, 9.257, 19.774], [2.666, 9.334, 21.877], [2.442, 5.499, 19.748], [5.143, 0.498, 18.404], [6.6, 4.153, 19.265], [1.408, 9.331, 23.458], [8.702, 3.82, 16.066], [7.918, 9.334, 21.878], [2.415, 2.371, 19.716], [0.254, 4.082, 23.892], [9.329, 0.583, 22.36], [6.658, 9.335, 23.46], [3.638, 9.49, 18.424], [9.228, 2.231, 18.202], [1.404, 5.831, 23.462], [6.286, 9.22, 18.06], [7.843, 2.331, 19.657], [1.444, 1.618, 17.774], [6.204, 8.644, 16.138], [0.994, 6.272, 18.664], [9.087, 0.582, 20.184], [8.803, 5.992, 18.187], [2.476, 9.576, 19.942], [8.896, 9.362, 18.279], [0.61, 2.051, 11.08], [6.563, 0.583, 19.863], [9.091, 1.488, 11.105], [2.105, 0.715, 12.715], [7.845, 0.838, 14.48], [9.976, 10.424, 12.566], [4.211, 5.864, 18.528], [4.179, 10.483, 14.38], [4.841, 0.608, 12.558], [8.859, 6.608, 14.666], [3.995, 4.894, 11.952], [6.424, 7.422, 19.779], [7.882, 9.828, 13.48], [7.423, 7.328, 16.035], [5.741, 1.478, 10.14], [10.289, 4.406, 17.499], [7.786, 5.2, 13.558]]}, "structure_after_r2SCAN": {"cell_angstrom": [10.5, 10.5, 29.0], "elements": "O Si O O Si O O O O O O O Si Si O O Si Si O O Si O O O O O O Si Si O Si Si O Si Si Si O Si O O O Si Si O O O O O Si Si O O Si Si O O O O O O Si O O O O Si O O O O Si O O O O Hf O O Hf O O O O O O O Hf O O O O O O Hf O O O O Hf O O O Hf Hf O O Hf Hf O O O O O O O O Hf O Hf O Hf Hf O Hf O Hf O Hf O Hf Hf O Hf O O Hf O Hf Hf O O Hf O Hf O Ti O O O Ti O O O Ce O O O O Ce O Ce Ti O Ti O O Ce O", "tags": "111010100010011100000100100111111011000101011111000100100001010010110010122222112211112221212122112212111122211111121222122221212111212122211211111111111111111111111111", "positions_angstrom": [[4.054, 4.277, 13.807], [2.209, 1.722, 11.44], [2.001, 8.561, 13.025], [10.174, 3.996, 5.105], [10.162, 9.454, 15.503], [6.128, 1.006, 5.583], [7.122, 10.072, 11.609], [4.032, 7.667, 8.206], [0.287, 7.834, 7.421], [8.171, 8.088, 7.77], [0.621, 3.125, 15.811], [9.475, 1.37, 5.496], [5.433, 10.312, 6.477], [3.406, 5.717, 8.833], [2.81, 0.636, 10.405], [9.397, 8.915, 9.815], [9.619, 8.668, 8.17], [2.504, 10.096, 6.738], [2.319, 4.42, 5.483], [2.261, 8.677, 5.936], [0.765, 8.012, 5.876], [7.302, 7.141, 9.926], [1.303, 0.606, 6.366], [10.314, 9.224, 5.265], [8.371, 7.81, 12.267], [5.412, 8.695, 6.159], [7.575, 3.194, 5.407], [4.746, 3.171, 14.716], [5.644, 0.092, 11.091], [3.026, 3.095, 11.59], [8.656, 7.665, 10.691], [2.468, 7.389, 11.898], [10.477, 4.358, 9.682], [4.936, 7.294, 6.902], [7.009, 3.439, 12.851], [0.676, 5.75, 10.254], [6.409, 2.52, 7.709], [6.594, 1.3, 8.77], [6.242, 6.45, 7.349], [4.226, 5.309, 10.118], [8.523, 5.543, 8.329], [1.122, 9.974, 13.097], [10.264, 0.127, 6.15], [8.137, 1.224, 9.219], [1.371, 6.149, 11.698], [1.878, 6.093, 9.205], [6.205, 2.686, 14.11], [4.668, 6.869, 16.338], [9.132, 2.937, 5.813], [0.816, 5.0, 5.737], [6.099, 10.469, 7.96], [3.758, 6.588, 12.379], [6.217, 2.586, 6.084], [9.75, 4.507, 8.202], [5.075, 3.608, 16.238], [9.269, 3.171, 7.417], [0.504, 5.069, 7.335], [4.152, 6.164, 6.025], [0.719, 6.55, 5.173], [4.752, 9.501, 10.275], [3.755, 4.588, 6.256], [5.976, 8.658, 13.999], [2.544, 9.824, 8.331], [3.454, 4.271, 7.82], [9.836, 6.608, 10.403], [7.463, 6.754, 8.342], [7.991, 2.39, 12.125], [9.191, 8.686, 14.47], [3.888, 0.28, 6.336], [4.923, 3.544, 5.757], [3.168, 9.654, 9.826], [9.679, 10.195, 7.613], [3.553, -0.189, 20.03], [2.325, 1.509, 21.675], [10.099, 1.5, 21.87], [3.729, 6.75, 22.165], [2.357, -0.248, 23.626], [7.609, -0.248, 23.627], [7.536, 5.024, 19.611], [0.626, 8.087, 19.111], [10.093, 4.997, 21.874], [7.603, 3.251, 23.641], [0.931, 3.149, 19.687], [6.209, 1.317, 17.667], [9.351, 0.119, 16.259], [2.492, 3.389, 17.695], [8.976, 3.247, 22.166], [2.353, 3.249, 23.636], [-0.082, -0.254, 23.685], [10.093, 6.163, 15.924], [2.316, 4.995, 21.678], [0.279, 8.659, 16.76], [7.566, 4.995, 21.68], [4.525, 6.939, 18.384], [7.576, 1.511, 21.68], [10.1, 8.495, 21.866], [4.818, -0.684, 16.084], [3.12, 6.824, 19.978], [1.067, 1.5, 23.258], [7.606, 6.748, 23.631], [0.949, 10.148, 14.725], [5.164, 6.755, 23.695], [7.719, 1.357, 16.193], [9.961, 6.897, 17.845], [1.05, -0.155, 19.805], [8.664, 3.286, 20.022], [3.729, 3.251, 22.165], [6.318, 1.503, 23.262], [4.846, 8.5, 21.874], [2.468, 8.386, 10.592], [5.853, 4.075, 11.896], [3.728, 1.834, 14.904], [8.727, 6.78, 20.037], [3.568, 3.063, 20.029], [3.6, 1.284, 17.865], [-0.086, 6.748, 23.69], [4.664, 3.118, 18.078], [5.169, -0.249, 23.688], [8.981, 6.746, 22.162], [5.162, 3.251, 23.694], [2.084, 2.048, 16.316], [3.735, -0.247, 22.162], [2.354, 6.748, 23.633], [6.313, 5.0, 23.266], [4.85, 1.504, 21.873], [10.068, -0.406, 18.377], [4.842, 5.003, 21.879], [7.388, 8.452, 19.571], [2.323, 8.498, 21.677], [2.262, 4.74, 19.474], [4.8, -0.306, 18.283], [6.288, 3.376, 19.272], [1.066, 8.496, 23.258], [8.431, 3.078, 16.129], [7.575, 8.498, 21.678], [2.132, 1.553, 19.5], [-0.088, 3.247, 23.692], [8.986, -0.253, 22.16], [6.316, 8.5, 23.26], [3.355, 8.647, 18.217], [8.79, 1.397, 18.148], [1.062, 4.995, 23.262], [6.012, 8.479, 17.862], [7.408, 1.566, 19.56], [0.953, 1.124, 17.678], [5.922, 7.987, 15.93], [0.783, 5.47, 18.389], [8.774, -0.302, 20.029], [8.618, 5.24, 17.964], [2.178, 8.708, 19.724], [8.646, 8.543, 18.065], [0.647, 1.958, 11.081], [6.25, -0.233, 19.712], [9.231, 1.08, 10.976], [2.154, 0.725, 12.828], [7.466, 0.281, 14.432], [10.263, 10.072, 12.309], [4.078, 5.043, 18.451], [4.164, 10.164, 14.166], [4.899, 0.509, 12.475], [8.876, 6.28, 14.318], [4.129, 4.655, 11.935], [6.174, 6.634, 19.548], [7.58, 9.35, 13.37], [7.356, 6.982, 15.668], [5.748, 1.4, 10.142], [10.02, 3.48, 17.641], [7.897, 4.666, 13.439]]}, "run_times": ["melt and quench of 2 cells with the learned potential PET-MAD, 64 runs (168 atoms): 2,435 to 5,540 s each on 4 vCPUs (AMD EPYC, Intel Xeon).", "r²SCAN relaxation, 128 runs (168 atoms): 388 to 6,854 s each on 16 vCPUs (AMD EPYC, Intel Xeon).", "HSE06 single point, 3 runs (168 atoms): 588 to 840 s each on 16 vCPUs (AMD EPYC)."]}